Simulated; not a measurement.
{"formula": "C5H6CoO4", "space_group": "P2/c", "property": "magnetic ordering temperature, exchange couplings and magnons", "method": {"name": "r²SCAN+rVV10 fit to collinear orders' energies, with a classical Monte Carlo", "program": "The DFT code and UppASD 6.0.2", "known_error": "On insulators in our tests, it came within a quarter of the measured ordering temperature for 8 of 17, and was mostly too high."}, "notes": ["The couplings are from the energies of collinear orders, with the relaxed crystal held. 14 runs were made, in cells of up to 128 atoms. The k-meshes have 8 to 16 points.", "The magnons are from linear spin-wave theory without anisotropy.", "The Curie–Weiss temperature is much rougher than an ordering temperature, and can have the wrong sign where couplings compete.", "A coupling's neighbours are the number of such pairs that an atom of its first site has, on average.", "With the same couplings, quantum spins S would have mean-field and Curie–Weiss temperatures (S + 1)/S times as large as these classical ones.", "The remaining notes are on the crystal's structure and ground state.", "Without a U, the gap in r²SCAN+rVV10 of a compound with moments on an open d shell can be several times too narrow.", "r²SCAN+rVV10 can choose the wrong magnetic order, or give one to a crystal that really has none."], "caution": "Some of these results are doubtful; see the notes after them.", "values": {"neel_temperature_K": 11, "mean_field_temperature_K": 24, "curie_weiss_temperature_K": -24, "model_keeps_the_order": true, "magnon_bandwidth_meV": 4.1, "fastest_magnon_speed_km_per_s": 2.4, "slowest_magnon_speed_km_per_s": 0.44, "mean_spins_with_what_they_induce_μB": {"Co": 3.0}, "chief_couplings": [{"pair": "Co–Co", "distance_Å": 4.54, "neighbours": 2, "spins": "opposed", "J_meV": -2.21}, {"pair": "Co–Co", "distance_Å": 4.73, "neighbours": 2, "spins": "opposed", "J_meV": -0.8}, {"pair": "Co–Co", "distance_Å": 6.87, "neighbours": 1, "spins": "opposed", "J_meV": -0.03}, {"pair": "Co–Co", "distance_Å": 7.99, "neighbours": 1, "spins": "opposed", "J_meV": -0.02}, {"pair": "Co–Co", "distance_Å": 8.08, "neighbours": 1, "spins": "opposed", "J_meV": -0.02}]}, "structure": {"cell": {"a": 13.595, "b": 4.726, "c": 9.074, "beta": 88.82}, "sites": [["Co", "4g", 0.2525, 0.0268, -0.0044], ["H", "4g", 0.0364, 0.3776, 0.1686], ["H", "4g", 0.0433, 0.1641, 0.9071], ["H", "4g", 0.1236, 0.4517, 0.8947], ["H", "4g", 0.386, 0.2596, 0.2391], ["H", "4g", 0.47, 0.246, 0.0931], ["H", "4g", 0.4586, 0.2803, 0.8247], ["C", "2e", 0, 0.5151, 0.25], ["C", "2f", 0.5, 0.58, 0.25], ["C", "4g", 0.0776, 0.3119, 0.8286], ["C", "4g", 0.1464, 0.1436, 0.7311], ["C", "4g", 0.3583, 0.448, 0.5707], ["C", "4g", 0.4296, 0.3947, 0.1645], ["O", "4g", 0.1348, 0.1365, 0.5932], ["O", "4g", 0.2175, 0.0088, 0.7872], ["O", "4g", 0.2878, 0.424, 0.0101], ["O", "4g", 0.3692, 0.1841, 0.5536]], "relaxed_in": "r²SCAN+rVV10", "starting_structure": "a measured one from the Crystallography Open Database"}, "ground_state": {"method": "r²SCAN+rVV10", "program": "dft", "energy_above_hull_meV_per_atom": 121, "magnetic_order": "antiferromagnetic"}, "notes_on_the_results": {"notes": ["They are fitted to E = −Σ J e·e over pairs of unit vectors, so a positive J favours parallel spins. There are 7 couplings, out to 8.1 Å, which take in those of longer bonds. Of the couplings, 2 are too small to tell from none, and taken as none. The fit has no separate term for one bond within that reach, at 6.74 Å, so its coupling is either missing or taken in by others. The fit misses the energies by 0.01 meV per spin, where those energies span 6.1 meV per spin.", "All of one atom's couplings add up to: Co +6.10 meV. In such a sum each counts as positive where it favours this order. In the model, parallel spins lie 6.1 meV per spin above this order, with the structure held.", "In the model this order is stable against every small turn, so no spiral, canting or other order lies lower.", "In one direction its order has next to no stiffness, since its layers or chains are hardly coupled or since couplings cancel, and a lone layer or chain of such spins never quite orders. So the Monte Carlo's figure is only an estimate: the temperature at which the order spreads across the finite sample that was simulated, or across one of its layers. Whether and where the real crystal orders would depend on its anisotropy and on quantum fluctuations, which are left out.", "The remaining notes are on the crystal's structure and ground state.", "Its volume ends 7% smaller than in the measured structure from which it began."]}, "run_times": {"this_property": ["r²SCAN+rVV10 single point, 14 runs (spin-polarised): from 15 s (64 atoms, 16 k-points) to 29 s (128 atoms, 15 k-points) on 16 vCPUs (AMD EPYC), summing to 5.2 min.", "UppASD, classical Heisenberg Monte Carlo temperature scan with the model's ground state and spin waves (8 spins and 28 couplings per cell, supercells of some thousands of spins): 75 s on 16 vCPUs (AMD EPYC).", "Together these used 1.7 vCPU-hours."]}}